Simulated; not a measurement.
{"formula": "YSc2Cu9", "space_group": "R-3m", "property": "optical response and colour of a metal", "method": {"name": "r²SCAN", "program": "dft", "known_error": "In our tests on 21 metals, its reflectance near 633 nm missed the measured one by 4 percentage points in the median, but by 19 to 28 in copper, TiN and AuAl₂, and in an earlier test by 38 in VN."}, "notes": ["The spectrum is that of independent particles, without local fields or spin–orbit coupling. The free electrons' damping isn't calculated, but taken as 0.1 eV. The transitions between bands are smeared by 0.1 eV, and their lifetimes, which would smooth peaks and dips, are left out.", "A reflectance is a flat surface's at normal incidence, and the colour is that of its mirror reflection in daylight. They and ε are means over polarisations. The film is free-standing and has that mean ε, and the sunlight is AM1.5G. The sphere is far smaller than the wavelength, and a value for a range is a mean over photon energy.", "r²SCAN puts the filled d bands of Cu too high, so any transitions from them begin too low, in a true metal by some tenths of an eV.", "The lowest plasmon is taken as the first energy at which ε₁ rises through zero with an ε₂ under 2, or under 5 if that zero is sharp. The strongest peak of energy loss can lie far higher. Over 8 eV ε₁ often grazes zero, so the plasmon can be many eV wide, and another zero could have counted. Its energy hasn't been tested against measurement."], "values": {"unscreened_plasma_energy_of_free_electrons_eV": 4.47, "polarisation_of_plasmon_and_onset": "none, as they are those of the mean ε", "lowest_plasmon_eV": 12.5, "interband_onset_eV": null, "reflectance_percent": {"450 nm": 48, "550 nm": 59, "633 nm": 65, "650 nm": 67}, "permittivity_at_633_nm": {"ε1": -9.0, "ε2": 11}, "interband_ε2": {"0.5 eV": 121, "0.75 eV": 58, "1 eV": 36, "1.25 eV": 25, "1.5 eV": 19, "2 eV": 11, "3 eV": 9.0, "5 eV": 6.2}, "plasmonic_quality_−ε1/ε2_at_633_nm": 0.8, "colour_CIELAB": {"L*": 81, "a*": 0, "b*": 10, "C*": 10}, "sunlight_absorbed_by_an_opaque_piece_percent": 31, "daylight_through_a_10_nm_film_percent": 36, "width_of_hyperbolic_range_eV": 0.0, "absorption_of_a_small_sphere_in_water_um2_per_um3": {"400 to 700 nm": 25, "700 to 1350 nm": 4.0}, "mean_interband_ε2_from_800_to_2500_nm": 45}, "structure": {"cell": {"a": 4.995, "c": 24.331}, "sites": [["Y", "3a", 0, 0, 0], ["Sc", "6c", 0, 0, 0.1443], ["Cu", "3b", 0, 0, 0.5], ["Cu", "6c", 0, 0, 0.3327], ["Cu", "18h", 0.166, 0.834, 0.249]], "relaxed_in": "r²SCAN", "starting_structure": "a calculated one from the Alexandria database"}, "ground_state": {"method": "r²SCAN", "program": "dft", "energy_above_hull_meV_per_atom": 10, "magnetic_order": "none"}, "notes_on_the_results": {"notes": ["The free electrons' plasma energy is 4.47 eV (4.4 across c and 4.6 along c). With the transitions between bands, the lowest plasmon lies at 12.50 eV, where the mean ε₁ rises through zero and ε₂, with the free electrons' part, is 1.2.", "The mean ε₂ of the transitions between bands is already over 1 at 0.3 eV, the lowest energy that is looked at, so no onset is given. A clear window, in which it stays under 1 just above the plasmon, is looked for only where the plasmon lies under 5 eV.", "At 633 nm, depending on the polarisation, it reflects 64% across c and 67% along c, a contrast of 3 points.", "The absorption of a small sphere of it in water has no strong, clear peak between 0.5 and 5 eV, but rises to 75 μm² per μm³ by 5 eV. The sphere's plasmon needs ε₁ near −3.5 and a small ε₂.", "From 6.21 eV to 6.27 eV, ε₁ is negative for one polarisation and positive for another. But to count as hyperbolic it has to be larger in size than ε₂ in both, and no such range is 0.05 eV wide. Within that stretch it comes nearest at 6.24 eV, where ε is −2.1 + 5.0i across c and 0.07 + 4.9i along c."]}, "run_times": {"this_property": ["r²SCAN single point with independent-particle optics (12 atoms, 392 k-points, 174 bands, k·p interpolation between the k-points): 2.5 min on 4 vCPUs (Intel Xeon)."]}}